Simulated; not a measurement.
{"series": "Knocking atoms off bare Al(110), then modified (added Br: 8 in the cell, or 8.9 per nm²), along the normal", "what_changes": "the kicked atoms", "about": "These values are gathered from the members' own records, and the series may have further members that aren't given here. A pair of members is compared in the methods that have both. The methods disagree on it if two put it in opposite orders, each by more than any stated margin, and it's otherwise too close to tell if one is within that margin. Signs are counted likewise. A percentage is null where the mean size is within the margin. Agreement between methods doesn't show that they're right.", "quantities": [{"quantity": "the least kick that takes it off, in eV", "methods_and_checks": ["Molecular dynamics in r²SCAN in VASP, on few k-points, with each threshold found to within 3%. Where surfaces are compared, each has one site, chosen for its few bonds to the host, and beside a foreign atom if any is. It needn't be the easiest site. A group's atoms all get the same velocity, and the threshold for a recoil of just one of them could be quite different. A sample was searched again in other functionals. Three thresholds in r²SCAN were checked against electron-beam damage. A threshold's largest part is the energy to free an atom, which was checked by 24 elements' cohesive energies, without zero-point or spin–orbit terms. In r²SCAN those are a mean of 0.36 eV (6%) off, and the differences between elements 0.51 eV (25%), of which 94% have the right sign. The three thresholds meet the marks that were set beforehand, but those differences miss theirs, of 20%, so a comparison between elemental solids is rough."], "members": [{"member": "AlBr₂ from atom 61, with 2 bonds to Br", "note": "AlBr₃ leaves.", "r²SCAN": 2.96}, {"member": "Br from atom 67, with 1 bond to Al", "note": "Br₃Al leaves. Its own record lists doubts."}]}, {"quantity": "the frozen removal energy, in eV", "methods_and_checks": ["In VASP, on few k-points. The energy to take the kicked atoms far away with every atom frozen, theirs and the slab's, as single points on the r²SCAN structure. The slab and the free atoms are each neutral, and each the lowest that a few starting spins led to. The other methods start from r²SCAN's electronic states, and only rVV10 has long-range dispersion. Nothing relaxes, so it's more than a desorption energy. It can't be measured."], "members": [{"member": "AlBr₂ from atom 61, with 2 bonds to Br", "r²SCAN": 2.82, "r²SCAN+rVV10": 3.09, "PBEsol": 2.88, "RPBE": 2.13}, {"member": "Br from atom 67, with 1 bond to Al", "note": "Its own record lists doubts.", "r²SCAN": 4.35, "r²SCAN+rVV10": 4.46, "PBEsol": 4.41, "RPBE": 3.91}], "agreement": {"margin": 0.1, "all methods": {"on_each_member's_sign": {"agree": 2, "disagree": 0}, "on_each_pair's_order": {"agree": 1, "disagree": 0}}, "r²SCAN+rVV10 against r²SCAN": {"on_each_member's_sign": {"agree": 2, "disagree": 0}, "on_each_pair's_order": {"agree": 1, "disagree": 0}, "mean_difference": 0.19, "mean_absolute_difference_as_percent_of_the_mean_size": 5.3, "mean_absolute_difference_in_changes_between_members_as_percent_of_their_mean_size": 10.5}, "PBEsol against r²SCAN": {"on_each_member's_sign": {"agree": 2, "disagree": 0}, "on_each_pair's_order": {"agree": 1, "disagree": 0}, "mean_difference": 0.06, "mean_absolute_difference_as_percent_of_the_mean_size": 1.7, "mean_absolute_difference_in_changes_between_members_as_percent_of_their_mean_size": 0.0}, "RPBE against r²SCAN": {"on_each_member's_sign": {"agree": 2, "disagree": 0}, "on_each_pair's_order": {"agree": 1, "disagree": 0}, "mean_difference": -0.565, "mean_absolute_difference_as_percent_of_the_mean_size": 15.8, "mean_absolute_difference_in_changes_between_members_as_percent_of_their_mean_size": 16.3}}}]}